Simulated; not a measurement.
{"formula": "Cu4NiSe4", "space_group": "I-42m", "property": "magnetic ground state among collinear orders", "method": {"name": "r²SCAN", "program": "dft", "known_error": "On metals of V to Ni other than oxides and halides in our tests, it told rightly whether a magnet has a net moment or is an antiferromagnet in 82 of 96, made strong magnets' net moments 14% too large on average, and gave moments to 13 of 22 that have no magnetic order. Its competing phases and elements may have used any of our builds. Put on one zero, their energies agreed within 0.13 meV per atom in nine of ten, but about one magnetic run in fifty ended in another state."}, "notes": ["The moments are spins alone, and a site's is that within a sphere whose radius is about 0.4 of its atom's shortest bond.", "A label such as Cu1 counts that element's sites, in the structure's order.", "Plain r²SCAN's moments in the antiferromagnetic metals that we tested were about right where the measured ones are large, but 1 to 2 μB too high where those are about 2 μB or less. Plain r²SCAN also gives moments, small or large, to many metals that have no magnetic order."], "caution": "Some of these results are doubtful; see the notes after them.", "structure": {"cell": {"a": 5.506, "c": 11.111}, "sites": [["Cu", "4c", 0, 0.5, 0], ["Cu", "4e", 0, 0, 0.2424], ["Ni", "2a", 0, 0, 0], ["Se", "8i", 0.2464, 0.2464, 0.3755]], "relaxed_in": "r²SCAN", "starting_structure": "a calculated one from the Alexandria database"}, "values": {"magnetic_order": "antiferromagnetic", "kind_of_order_is_decided_in_this_method": true, "net_moment_μB_per_formula_unit": 0.0, "site_moments_μB": {"Cu1": [0.08, -0.08, 0.0], "Cu2": [0.04, -0.04], "Ni": [0.8, -0.8], "Se": [0.06, -0.06]}, "list_of_orders": [{"order": "the ground state's order (spins opposed in half of the Ni–Ni pairs at 5.50 Å and half at 6.77 Å)", "energy_meV_per_magnetic_atom": -21}, {"order": "spins opposed in none of the Ni–Ni pairs at 5.50 Å and all at 6.77 Å", "energy_meV_per_magnetic_atom": -11.3}, {"order": "spins opposed in all of the Ni–Ni pairs at 5.50 Å and half at 6.77 Å", "energy_meV_per_magnetic_atom": -3.1}, {"order": "parallel spins (0.5 μB on Ni)", "energy_meV_per_magnetic_atom": 0}]}, "ground_state": {"method": "r²SCAN", "program": "dft", "energy_above_hull_meV_per_atom": 48}, "notes_on_the_results": {"notes": ["By their coarse meshes of k-points, the list's energies can be several meV off.", "Spins are opposed in half of the Ni–Ni pairs at 5.51 Å and in half at 6.78 Å. The spins form alternating (101) layers, 4.9 Å apart.", "This is the lowest state found from seven collinear starts. The list's distances and energies, per Ni, are from rougher runs with fewer k-points, on the structure relaxed from parallel spins. With the two compared states relaxed and with the full k-points, this state lies 18.1 meV per Ni below parallel spins. The list leaves out the state without moments, which lies at +7.1.", "In its magnetic order, a distortion shifts atoms by up to 0.01 Å, which is averaged out in the structure that is given."]}}